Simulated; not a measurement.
{"formula": "GaSb", "crystal": "GaSb", "space_group": "F-43m", "property": "how much a point defect lowers the lattice thermal conductivity", "of": {"defect": "Te on Sb's site", "site": "4c (0.25, 0.25, 0.25)", "charge": 1, "unpaired_electrons": 0, "guest's_distance_from_that_site_in_r²SCAN_Å": 0.0, "masses_amu": {"Te": 127.6, "Sb": 121.8}, "1e20_per_cm3_as_percent_of_the_atoms": 0.29}, "series": ["Defects on Sb's site in GaSb, at a charge of +1, as scatterers of heat", "Te on Sb's site in GaSb, at each charge, as a scatterer of heat", "Te on Sb's site in different crystals, at a charge of +1, as a scatterer of heat"], "method": {"programs": "VASP 6.6.1 for the forces, phono3py 4.13 for three-phonon scattering and the Boltzmann equation, FourPhonon 1.3 for four-phonon scattering, and our own scripts for the sum over the three lowest branches, isotope scattering (by Tamura's formula), relaxations, force constants and T-matrix", "steps": ["The defect's spin and starting structure were taken from a separate search of ours in VASP, among several structures. By that search's energies in r²SCAN+rVV10, set against HSE06's band edges, this is its stable charge for Fermi levels from 0 to 0.88 eV above the valence-band top, in a gap of 0.88 eV.", "It was relaxed in r²SCAN in supercells of 64 and 216 sites, and from r²SCAN's structure in HSE06 and in PBEsol in 64, each at that method's own lattice constants, in a uniform background charge. Since one k-point can distort a defect in the small supercell, r²SCAN relaxed it there with 4 symmetric ones, and the force that one alone then leaves was taken out of the other two methods' relaxations. Its distances and stretching constants are given for the large supercell in r²SCAN, and for the small one in the other two.", "In each of those, force constants were calculated for the guest and its first neighbours, and for any far-moved or spin-bearing atoms and their neighbours, by moves of ±0.02 Å, with symmetry used for equivalent atoms. In r²SCAN's small supercell that was done for the nearest 17 atoms, out to about the second neighbours, and every method takes the outer ones' part from there. HSE06 and PBEsol take the change from the small supercell to the large one from r²SCAN. Further out, to about 12 Å, the change in the force constants comes from the defect's strain and the pure crystal's third-order constants.", "Each phonon's rate of scattering is the T-matrix's, which holds to all orders for one defect in an endless crystal (after Mingo and others, 2010). It's averaged over the defect's orientations, multiplied by the concentration, and added to the phonon's other rates. A rate that is given for a frequency is a weighted mean over the phonons within about 12% of it, each scaled to it as the fourth power (or within about 20% and as the square, for the pure crystal's). So near a sharp resonance it can be far from the rate at that very frequency. Mass and bonds interfere, so their separate parts don't add up to the whole. A resonance here is a frequency at which one scattering channel's phase shift rises through an odd multiple of π/2, where that channel scatters as strongly as it can. It may be sharp or very broad, and is counted only if the shift goes on by at least 0.1π before it falls back. The shifts are found with the crystal's spectrum smoothed over about 0.2% of its highest frequency, so a resonance that needs a sharper feature of that spectrum, such as a flat band's edge, isn't counted. In 200 tests on coarser grids of frequencies and wavevectors, 96% gave the same result within 3%. In the others the lowest resonance moved by up to 60%, or was found on only one grid.", "The pure crystal was relaxed in each method, at 0 K and with no thermal expansion. HSE06's was relaxed in r²SCAN with the hybrid's change in the forces and stress added, as found in a supercell of 64 atoms.", "Its harmonic force constants come from moving each atom by ±0.02 Å, in r²SCAN in a supercell of 216 atoms. HSE06's and PBEsol's are those, plus the method's own difference from r²SCAN in 64 atoms. Each supercell has one k-point, away from Γ, and a cutoff of 420 eV. The host's Ga has its d shell in the PAW core. The dipoles' long-range part has VASP's Born charges in PBEsol, and the electronic permittivity in r²SCAN from our DFT code. It's multiplied by 1.07 in HSE06 and 0.92 in PBEsol, as fitted to their distant force constants.", "Its third- and fourth-order constants were fitted to the forces in small, randomly shaken supercells, in r²SCAN and in PBEsol. HSE06 has no fit of its own. It takes r²SCAN's, with the third order multiplied by 1.07, the ratio of the two methods' cubic forces in one shaken supercell.", "The conductivity is the lattice's alone, with three-phonon, four-phonon and natural isotope scattering, and is a mean over directions unless one is named. Relaxation times were summed over a mesh of 29,791 wavevectors, except in the three lowest branches, which our own script summed over 6,000 distinct ones that crowd towards Γ. There the three- and four-phonon rates are interpolated, with the three-phonon ones near Γ calculated on meshes two and four times as fine. For longer waves than were calculated, both are taken to fall as the square of the frequency. What the full solution of the Boltzmann equation adds to the relaxation times' result was taken from a mesh of 9,261 wavevectors, and the tunnelling between branches was added."], "known_error": "This method missed our pass mark against measurements at 300 K. For 11 impurities that give few free carriers, r²SCAN's added thermal resistivity is typically off by a factor of 1.6, either way, where the mark was 1.5. The worst three are off by 2.5 to 3, and the conductivity itself typically by 22%. Of 21 pairs of their samples that differ clearly, 15 are in the right order. A twelfth impurity gave no result. It's much worse for dopants that give free carriers. For five in Si, 3C-SiC and GaN, the measured added resistivity is typically four times r²SCAN's, and can be far more, probably because the carriers' own scattering is left out. So these values aren't those of a crystal with that many free carriers. The change in the force constants is cut off beyond the nearest atoms, in every method alike. Against r²SCAN's own forces for a frozen sound wave, on ten dopants, that put the bonds' part of the scattering off by about 10% in the middle of the acoustic band, and by a typical factor of 1.5 (2.7 at worst) at the lowest frequencies tested, either way. Against published calculations of 12 defects, r²SCAN's added resistivity is within 40% for nine. For three shallow dopants it's about two to four times smaller than theirs, which we haven't explained."}, "results": {"r²SCAN": {"mean_conductivity_at_300_K_without_free_carriers_W_per_m_K": {"pure": 36.0, "1e17 per cm³": 36.0, "1e18 per cm³": 35.9, "1e19 per cm³": 35.5, "1e20 per cm³": 32.1, "1e21 per cm³": 19.5}, "defects_per_cm3_that_lower_it_by": {"a tenth": 9.1e+19, "half": "over 1e21"}, "with_1e20_defects_per_cm3": {"fall_at_300_K_percent": 11, "added_thermal_resistivity_at_300_K_m_K_per_kW": 3.4, "conductivity_at_300_K_with_part_of_the_scattering_W_per_m_K": {"the change of mass alone": 35.9, "the change of the bonds alone": 32.2}, "other_conductivities_W_per_m_K": {"at 200 K": {"pure": 58.8, "with_defects": 49.3}, "at 400 K": {"pure": 25.2, "with_defects": 23.3}, "at 600 K": {"pure": 15.2, "with_defects": 14.4}, "with boundaries that limit free paths to 20 nm, at 300 K": {"pure": 4.6, "with_defects": 4.34}, "with boundaries that limit free paths to 100 nm, at 300 K": {"pure": 11.0, "with_defects": 10.1}, "with boundaries that limit free paths to 1000 nm, at 300 K": {"pure": 23.4, "with_defects": 20.9}}, "below_which_half_of_the_heat_is_carried_by_relaxation_times_at_300_K": {"frequency_THz": {"pure": 1.2}, "free_path_nm": {"pure": 530}}, "mean_scattering_rates_of_phonons_at_300_K_per_ns": {"0.5 THz": {"by_the_defects": 0.0065, "by_their_mass_alone": 0.00013, "by_their_bonds_alone": 0.0063, "in_the_pure_crystal": 1.8}, "1 THz": {"by_the_defects": 0.2, "by_their_mass_alone": 0.0031, "by_their_bonds_alone": 0.19, "in_the_pure_crystal": 2.5}, "1.5 THz": {"by_the_defects": 3.8, "by_their_mass_alone": 0.049, "by_their_bonds_alone": 3.6, "in_the_pure_crystal": 15}, "2 THz": {"by_the_defects": 6.4, "by_their_mass_alone": 0.11, "by_their_bonds_alone": 6.7, "in_the_pure_crystal": 44}, "3 THz": {"by_the_defects": 3.5, "by_their_mass_alone": 0.029, "by_their_bonds_alone": 2.8, "in_the_pure_crystal": 50}}}, "lowest_resonance": "none up to 3.3 THz, below which over 90% of the pure crystal's heat is carried", "the_guest's_neighbours": [{"to": "4 Ga", "distance_Å": 2.76, "stretching_constant_eV_per_Å2": 2.7}], "Sb's_neighbours_in_the_pure_crystal": [{"to": "4 Ga", "distance_Å": 2.66, "stretching_constant_eV_per_Å2": 5.1}], "principal_stiffnesses_against_moving_that_atom_alone_eV_per_Å2": {"Te": [6.5, 6.5, 6.5], "Sb in the pure crystal": [9.4, 9.4, 9.4]}}, "PBEsol": {"mean_conductivity_at_300_K_without_free_carriers_W_per_m_K": {"pure": 29.6, "1e17 per cm³": 29.6, "1e18 per cm³": 29.5, "1e19 per cm³": 29.2, "1e20 per cm³": 26.3, "1e21 per cm³": 16.4}, "defects_per_cm3_that_lower_it_by": {"a tenth": 8.7e+19, "half": "over 1e21"}, "with_1e20_defects_per_cm3": {"fall_at_300_K_percent": 11, "added_thermal_resistivity_at_300_K_m_K_per_kW": 4.3, "conductivity_at_300_K_with_part_of_the_scattering_W_per_m_K": {"the change of mass alone": 29.5, "the change of the bonds alone": 26.4}, "other_conductivities_W_per_m_K": {"at 200 K": {"pure": 49.8, "with_defects": 41.2}, "at 400 K": {"pure": 20.4, "with_defects": 18.7}, "at 600 K": {"pure": 11.8, "with_defects": 11.3}, "with boundaries that limit free paths to 20 nm, at 300 K": {"pure": 4.13, "with_defects": 3.9}, "with boundaries that limit free paths to 100 nm, at 300 K": {"pure": 9.46, "with_defects": 8.66}, "with boundaries that limit free paths to 1000 nm, at 300 K": {"pure": 19.6, "with_defects": 17.4}}, "below_which_half_of_the_heat_is_carried_by_relaxation_times_at_300_K": {"frequency_THz": {"pure": 1.2}, "free_path_nm": {"pure": 420}}, "mean_scattering_rates_of_phonons_at_300_K_per_ns": {"0.5 THz": {"by_the_defects": 0.008, "by_their_mass_alone": 0.00016, "by_their_bonds_alone": 0.0077, "in_the_pure_crystal": 1.9}, "1 THz": {"by_the_defects": 0.33, "by_their_mass_alone": 0.0045, "by_their_bonds_alone": 0.31, "in_the_pure_crystal": 3.7}, "1.5 THz": {"by_the_defects": 6.3, "by_their_mass_alone": 0.084, "by_their_bonds_alone": 6.3, "in_the_pure_crystal": 24}, "2 THz": {"by_the_defects": 3.7, "by_their_mass_alone": 0.082, "by_their_bonds_alone": 3.9, "in_the_pure_crystal": 53}, "3 THz": {"by_the_defects": 4.3, "by_their_mass_alone": 0.035, "by_their_bonds_alone": 3.4, "in_the_pure_crystal": 98}}}, "lowest_resonance": "none up to 2.6 THz, below which over 90% of the pure crystal's heat is carried", "the_guest's_neighbours": [{"to": "4 Ga", "distance_Å": 2.75, "stretching_constant_eV_per_Å2": 2.9}], "Sb's_neighbours_in_the_pure_crystal": [{"to": "4 Ga", "distance_Å": 2.65, "stretching_constant_eV_per_Å2": 5.1}], "principal_stiffnesses_against_moving_that_atom_alone_eV_per_Å2": {"Te": [6.3, 6.3, 6.3], "Sb in the pure crystal": [9.0, 9.0, 9.0]}}}, "structure": {"host": {"cell_in_Å": {"r²SCAN": {"a": 6.136}, "PBEsol": {"a": 6.127}}, "sites_in_r²SCAN": [["Ga", "4a", 0.0, 0.0, 0.0], ["Sb", "4c", 0.25, 0.25, 0.25]], "starting_structure": "a calculated one from the Materials Project"}, "the_guest's_place_in_r²SCAN_as_fractions_of_the_cell": [0.25, 0.25, 0.25], "nearby_atoms_in_r²SCAN_in_Å_from_the_guest_with_x_along_a_and_y_in_the_plane_of_a_and_b": [["Te", 0.0, 0.0, 0.0], ["Ga", -1.6, -1.6, -1.59], ["Ga", 1.59, 1.6, -1.6], ["Ga", 1.59, -1.6, 1.6], ["Ga", -1.6, 1.59, 1.6], ["Sb", 3.08, 3.08, 0.02], ["Sb", -3.08, 0.02, -3.08], ["Sb", -0.02, 3.08, -3.08], ["Sb", 3.08, 0.02, 3.08], ["Sb", 3.08, -3.08, -0.02], ["Sb", 0.02, -3.08, -3.08], ["Sb", 3.08, -0.02, -3.08], ["Sb", -3.08, 3.08, -0.02], ["Sb", 0.02, 3.08, 3.08], ["Sb", -3.08, -3.08, 0.02], ["Sb", -0.02, -3.08, 3.08], ["Sb", -3.08, -0.02, 3.08]]}, "notes": {"on all the methods": ["These values are for this defect alone, spread at random, with no clusters or precipitates. The higher concentrations may be far more than the crystal can dissolve.", "A charged defect comes with free carriers or with other defects that balance its charge, and their own scattering is left out, as is any heat that carriers conduct. For a shallow dopant, the free carriers can scatter more than the dopant does.", "The charge's pull on the ions is included only within the supercell. In 16 tests in r²SCAN, carrying it on to 11 Å by Coulomb's law typically raised the added resistivity by about 10% (from −4 to +21%), so it's probably a little low here, unless other charges screen that pull. The rates at the lowest frequencies typically rose by half, and at most nearly threefold, while some others fell. In 56 more tests it moved the lowest resonance by over 10% in about a tenth, and at most by a factor of two.", "Spin–orbit coupling is left out.", "In r²SCAN, the added resistivity at 1e20 per cm³ changes by 1% without the finest mesh of wavevectors, by relaxation times, and by 4.3% if the second neighbours' own force constants come from the strain alone.", "The pure crystal's band gap closes, or nearly so, at Γ in PBEsol. The supercells' k-points avoid Γ, and have a gap.", "The pure crystal's own force constants and scattering rates were calculated once beforehand, in 258 core-hours, which the runs below leave out.", "VASP prints its BRMIX warning once in a charged cell's first, rough run, since that starts from neutral atoms' density. That one is harmless."]}, "run_times": ["r²SCAN relaxation in VASP, 2 runs (64 to 216 atoms): 1,051 to 1,239 s each on 32 vCPUs (AMD EPYC, Intel Xeon).", "r²SCAN relaxation in VASP (64 atoms): 73 s on 16 vCPUs (Intel Xeon).", "r²SCAN force constants in VASP (64 atoms): 1,109 s on 16 vCPUs (Intel Xeon).", "the change in the force constants, and the supercell's stability, 4 runs: 2 s each on 4 vCPUs (AMD EPYC, Intel Xeon).", "r²SCAN force constants in VASP, 2 runs (216 atoms): 1,544 to 1,547 s each on 32 vCPUs (AMD EPYC, Intel Xeon).", "the T-matrix, and the Boltzmann equation in phono3py, 3 runs: 257 to 323 s each on 16 vCPUs (Intel Xeon).", "the scattering's phase shifts, for any resonances, 3 runs: 54 to 74 s each on 16 vCPUs (AMD EPYC).", "HSE06 relaxation in VASP (64 atoms): 320 s on 16 vCPUs (Intel Xeon).", "HSE06 force constants in VASP (64 atoms): 1,511 s on 16 vCPUs (AMD EPYC).", "PBEsol relaxation in VASP (64 atoms): 81 s on 16 vCPUs (AMD EPYC).", "PBEsol force constants in VASP (64 atoms): 293 s on 16 vCPUs (AMD EPYC)."]}